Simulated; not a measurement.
{"material": "amorphous Si₆₃Sc₃₀Ti₇ oxynitride with 38% N", "family": "silicate, aluminate and oxynitride glasses", "design": {"Al": 0, "Mg": 0, "Sr": 0, "La": 0, "Y": 0, "Sc": 30, "Ta": 0, "Ti": 7, "nitrogen": 38}, "nominal_atomic_percent": {"Si": 24.66, "Sc": 11.74, "Ti": 2.74, "O": 37.73, "N": 23.12}, "method": "A learned potential (a NEP fitted to r²SCAN) cooled 16 melts of about 401 atoms from 3976 K at 7 K/ps in LAMMPS. Anions were kept from pairing in the melts, and any percentage of N in the name is of the anions. The densities and neighbours are the potential's, at 300 K, over the 16 that stayed amorphous. The mean coordination counts the anions around a cation, which lie within 2.75 Å of Sc, 2.1 Å of Si and 2.55 Å of Ti, or 0.1 Å more for nitrogen. The neighbours are counted in the same way. The rest are means over small cells, which the potential quenched faster. r²SCAN in the DFT code relaxed the atoms without spin, in a cell whose volume the potential had set, and HSE06 was run on the result. A gap lies between a cell's highest filled and lowest empty levels at Γ, so tail and defect states count. The formation energy is from the elements' crystals and O₂ and N₂ molecules, with no correction. The quench is many orders of magnitude faster than any real melt's, and the glass has no hydrogen or pores, so a deposited film may be denser or lighter. This composition may crystallise, unmix or lose nitrogen when it is really melted.", "check_against_measurements": {"summary": "This method's density was compared with 56 measurements on bulk silicate, aluminate and oxynitride glasses, of which 23 were new after the potential's last refit. It was 4% low on average and 11% low at worst, in the only glass with Ta, and a change between two glasses was off by 3.7% (root mean square). Only one glass had Ti, and every one with nitrogen also had Mg, Sr, Sc, Y or La. The number density is the same quantity over the known mean mass, so it has the same errors. No deposited film was compared, and nor was any gap, formation energy or coordination number.", "properties": {"density": {"bar": "met", "least_change_taken_as_resolved": "8%"}, "number density": {"bar": "met", "least_change_taken_as_resolved": "8%"}}}, "density_g_per_cm3": {"mean": 3.034, "standard_error": 0.012}, "atoms_per_nm3": {"mean": 80.164, "standard_error": 0.329}, "mean_coordination": {"mean": 4.559, "standard_error": 0.01}, "formation_energy_ev_per_atom": {"mean": -2.383, "standard_error": 0.018}, "r2scan_gap_ev": {"mean": 2.333, "standard_error": 0.103}, "hse06_gap_ev": {"mean": 3.398, "standard_error": 0.116}, "each_glass_density_g_per_cm3": [3.074, 3.022, 3.088, 2.99, 2.98, 2.98, 3.039, 3.094, 3.063, 3.046, 3.036, 2.958, 3.026, 3.142, 3.0, 3.01], "neighbours": {"Sc": {"O": {"number": 3.828, "distance_angstrom": 2.176}, "N": {"number": 1.814, "distance_angstrom": 2.258}}, "Si": {"O": {"number": 2.01, "distance_angstrom": 1.651}, "N": {"number": 1.992, "distance_angstrom": 1.726}}, "Ti": {"O": {"number": 2.523, "distance_angstrom": 1.987}, "N": {"number": 2.398, "distance_angstrom": 2.006}}}, "small_cells": {"asked": 6, "relaxed": 6, "with_hse06": 6, "whose_relaxation_ended_early": 0, "with_crystalline_order": 0}, "run_times": ["a learned potential's quench at 7 K/ps in LAMMPS, 4 melts to a run, 4 runs (401 atoms): 3,902 to 4,512 s each on 4 vCPUs (AMD EPYC).", "a learned potential's quench of 6 small cells in LAMMPS (79 atoms): 229 s on 4 vCPUs (AMD EPYC).", "r²SCAN relaxation, 6 runs (79 to 82 atoms): 23 to 116 s each on 16 vCPUs (AMD EPYC, Intel Xeon).", "r²SCAN single point, 6 runs (79 to 82 atoms): 5 to 22 s each on 16 vCPUs (AMD EPYC, Intel Xeon).", "HSE06 single point, 6 runs (79 to 82 atoms): 11 to 42 s each on 16 vCPUs (AMD EPYC, Intel Xeon)."]}